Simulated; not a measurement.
{"formula": "MgIn", "space_group": "C2/m", "property": "relaxed structure and formation energy", "method": {"name": "r²SCAN", "program": "dft", "known_error": "On alloys and other crystals with few anions or none in our tests, it missed measured formation enthalpies by 0.05 eV per atom and volumes by 1.5% on average. Its competing phases and elements may have used any of our builds. Put on one zero, their energies agreed within 0.13 meV per atom in nine of ten, but about one magnetic run in fifty ended in another state."}, "notes": ["A learned potential took the relaxation's first steps, and DFT finished it. No distortion of lower symmetry was looked for, except any that an order of spins or orbitals brings, so the crystal may be unstable against one.", "The hull is built from a list of measured and predicted phases of these elements, in the same method. Most of those were relaxed by a learned potential and then loosely by DFT, which in a few left the potential's cell as it was.", "The states at the Fermi level are averaged over about 0.1 eV.", "The formation energy is relative to hcp Mg and tetragonal In."], "structure": {"cell": {"a": 11.5, "b": 3.32, "c": 5.223, "beta": 111.44}, "sites": [["Mg", "4i", 0.1245, 0, 0.2921], ["In", "4i", 0.3768, 0, 0.21]], "relaxed_in": "r²SCAN", "before_relaxation": {"source": "a calculated one from the Alexandria database", "space_group": "C2/m", "cell": {"a": 11.393, "b": 3.255, "c": 5.438, "beta": 108.63}, "sites": [["Mg", "4i", 0.1264, 0, 0.3069], ["In", "4i", 0.377, 0, 0.1981]]}}, "values": {"formation_energy_eV_per_atom": -0.105, "energy_above_hull_meV_per_atom": 31, "cohesive_energy_eV_per_atom": 2.16, "band_gap_eV": 0.0, "states_at_fermi_level_per_eV_per_atom": 0.37, "unenhanced_sommerfeld_coefficient_mJ_per_K2_per_mol_of_atoms": 0.88, "density_g_per_cm3": 4.98, "volume_Å3_per_atom": 23.2, "magnetic_order": "none", "dimensions_of_bonding": 3, "is_polar": false, "nearest_neighbours_Å": {"Mg–In": 3.08}, "neighbours": {"Mg": "7 In at 3.08 to 3.19 Å and 5 Mg (2 at 3.32, 1 at 3.33 and 2 at 3.35 Å) [anticuboctahedron]", "In": "7 Mg at 3.08 to 3.19 Å and 5 In (1 at 3.31, 2 at 3.32 and 2 at 3.38 Å) [anticuboctahedron]"}, "lowest_mixture_of_other_formulas": [{"formula": "Mg11In13", "space_group": "Cmmm", "share_of_atoms": 0.8, "formation_energy_eV_per_atom": -0.126, "structure_is_by_analogy": true}, {"formula": "Mg2In", "space_group": "P-62m", "share_of_atoms": 0.2, "formation_energy_eV_per_atom": -0.13, "structure_is_from": "the Materials Project"}], "energy_above_that_mixture_meV_per_atom": 22}, "measured": ["Measured on MgIn (P4/mmm): volume 23.03 Å³/atom (diffraction)."], "notes_on_the_results": {"notes": ["The crystal lies 31 meV per atom above another structure of this formula, a measured one (COD 1538230) in space group P4/mmm. That structure has a formation energy of −0.136 eV per atom and 22.7 Å³ per atom, and is listed with 2 atoms in its primitive cell. On its own mesh of k-points, that structure's gap is zero in r²SCAN.", "No moments survive from a start with parallel spins."]}, "run_times": {"relaxation_and_ground_state": ["The learned potential PET-MAD, first guess at the structure, which DFT may not use (4 atoms): 17 s on 4 vCPUs (AMD EPYC).", "r²SCAN single point, 3 runs (4 atoms): from 8 s (384 k-points, light settings) to 14 s (384 k-points, spin-polarised, light settings) on 4 vCPUs (Intel Xeon), summing to 34 s.", "r²SCAN relaxation, 2 runs (4 atoms): 5 s (432 k-points, 10 steps) and 58 s (2,640 k-points, 7 steps) on 16 vCPUs.", "r²SCAN single point with band energies (4 atoms, 512 k-points, bands at 724 k-points): 7 s on 16 vCPUs (Intel Xeon).", "Together these used 22 vCPU-minutes."]}}